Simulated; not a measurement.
{"material": "amorphous Hf₇₆La₁₄Al₁₀ oxide", "nominal_atomic_percent": {"Al": 3.47, "Hf": 26.39, "La": 4.86, "O": 65.28}, "how_its_cells_were_made": "The learned potential PET-MAD-S 1.6 cooled 6 melts of about 98 atoms (starting temperature 4300 to 4500 K) at 94 to 99 K/ps, with its pressure corrected to DFT's, to 45% of their starting temperature, and then to 300 K in a few ps. VASP, in r²SCAN+rVV10 without spin, then relaxed each glass's atoms and volume at 0 K. Springs kept the hot anions from pairing. So fast a quench leaves more disorder than a real glass has, and the composition may really crystallise or unmix.", "cell": "Number 5 of 6. One cell's values scatter about the glass's.", "atoms_in_the_cell": {"Al": 4, "Hf": 26, "La": 4, "O": 64}, "structure": {"method": "A learned potential's quench, last relaxed in r²SCAN+rVV10 by our DFT code.", "cubic_cell_side_angstrom": 10.696, "positions_angstrom": {"Al": [[3.27, 6.73, 0.14], [0.26, 4.99, 9.32], [10.63, 5.88, 6.3], [6.24, 6.68, 6.87]], "Hf": [[3.95, 0.82, 10.64], [5.68, 5.89, 2.04], [8.92, 9.34, 1.23], [5.98, 8.41, 9.85], [5.07, 4.16, 7.52], [3.28, 5.61, 4.34], [8.76, 5.17, 1.41], [9.64, 0.71, 5.14], [4.3, 2.83, 2.82], [1.59, 0.31, 7.43], [8.16, 5.39, 8.52], [3.81, 0.3, 5.06], [0.69, 7.19, 1.62], [6.58, 0.46, 2.61], [2.18, 3.52, 6.84], [9.36, 1.95, 1.8], [1.36, 0.71, 2.89], [6.69, 9.62, 5.63], [1.98, 4.03, 0.86], [1.49, 8.45, 4.59], [9.55, 1.97, 8.17], [4.24, 8.79, 2.4], [6.11, 0.9, 8.08], [6.79, 2.97, 10.51], [0.35, 4.07, 3.67], [0.96, 10.31, 10.41]], "La": [[9.36, 8.81, 8.17], [7.35, 3.5, 4.82], [8.78, 7.43, 4.15], [2.61, 7.44, 7.69]], "O": [[5.1, 4.53, 3.48], [7.69, 1.77, 9.04], [3.42, 2.56, 0.96], [4.1, 7.53, 9.54], [2.84, 9.72, 3.54], [1.63, 6.05, 10.49], [7.39, 10.05, 7.54], [0.72, 2.54, 1.87], [8.61, 9.67, 5.17], [0.99, 5.48, 7.75], [9.46, 5.77, 10.07], [2.32, 0.13, 1.12], [9.2, 6.56, 7.27], [6.49, 4.32, 9.01], [3.91, 5.31, 0.96], [0.78, 2.25, 7.51], [0.05, 8.51, 3.05], [10.23, 0.67, 9.63], [2.71, 8.02, 1.24], [10.23, 0.12, 7.05], [0.0, 8.63, 0.22], [0.89, 3.55, 10.04], [5.15, 10.6, 6.51], [6.87, 4.94, 0.66], [7.61, 9.28, 2.71], [5.4, 9.84, 3.99], [9.54, 3.99, 8.26], [6.9, 7.22, 8.45], [5.93, 2.48, 6.83], [9.7, 5.24, 4.86], [0.25, 5.15, 1.81], [6.0, 2.36, 1.63], [8.76, 3.22, 0.38], [7.45, 5.8, 3.01], [0.26, 7.63, 5.91], [6.66, 7.72, 5.58], [5.18, 2.04, 9.58], [2.55, 9.68, 6.21], [8.27, 1.31, 3.59], [2.97, 1.6, 3.68], [10.42, 0.14, 1.67], [1.72, 6.7, 3.36], [5.0, 10.46, 1.42], [1.36, 4.77, 5.37], [0.14, 2.15, 4.21], [6.97, 5.1, 6.6], [5.58, 7.73, 1.04], [4.66, 6.19, 7.25], [3.32, 3.9, 8.37], [5.51, 1.68, 4.04], [2.52, 0.55, 9.25], [4.54, 7.04, 3.33], [9.22, 7.15, 1.7], [2.91, 1.58, 6.39], [7.95, 0.61, 1.07], [1.1, 9.24, 8.58], [2.95, 7.22, 5.48], [2.47, 4.13, 3.04], [7.92, 8.91, 10.27], [8.71, 2.11, 6.27], [5.19, 10.18, 9.41], [3.85, 4.16, 5.74], [0.67, 10.47, 4.57], [9.07, 3.71, 2.87]]}}, "density": {"method": "The volume that VASP's r²SCAN+rVV10 gave after the learned potential's quench.", "known_error": "It was 4% from the measured density (root mean square) in 45 oxide glasses and dense films.", "g_per_cm3": 8.59}, "thermal_conductivity": {"method": "Calculated by the harmonic theory of Allen and Feldman, in r²SCAN+rVV10 without spin, by our plane-wave PAW DFT code. That relaxed the cell's atoms again at its volume, to 0.003 eV/Å, and found its force constants by perturbation theory, at 500 eV and Γ. They were interpolated to 4×4×4 wavevectors, with the long-ranged forces of the Born charges. A mode's diffusivity sums its couplings to the others by the heat flux, and we gave that sum's delta function a Gaussian's standard deviation of 1.2 meV, which is four spacings of the lower half of the modes. The modes have Bose–Einstein statistics, and the structure is frozen at every temperature. Anharmonicity, the long free paths of sound waves, any electrons' heat and a film's interfaces are left out.", "known_error": "It usually reads low, and it failed its check on films. For about 55 bulk oxide glasses at room temperature, it gave a median 0.8 of the measured value, and 0.65 to 1.1 for eight in ten. About a quarter of those were measured as diffusivities, which we multiplied by our own heat capacities. For 19 oxide and nitride films the median was 0.8 too, but that range was 0.5 to 1.6, and it predicted the changes between one laboratory's films no better than assuming none. In–Zn and In–Ga–Zn oxides read 0.45 to 0.75, and no oxide of Hf or Zr could be checked. Other temperatures are nearly unchecked, and the cold values can be much lower still, as Si₃N₄'s was at 100 K.", "at_300_k_w_per_m_k": 0.83, "along_x_y_and_z_at_300_k_w_per_m_k": [0.861, 0.83, 0.799], "by_temperature_w_per_m_k": {"100 K": 0.412, "150 K": 0.566, "200 K": 0.683, "250 K": 0.768, "300 K": 0.83, "400 K": 0.906, "500 K": 0.949, "600 K": 0.975}}, "dielectric_response": {"method": "Perturbation theory in r²SCAN+rVV10 by our DFT code, on a shifted 2×2×2 mesh, with the ions' part from the harmonic modes at Γ. One soft mode can dominate that part in a cell.", "known_error": "These weren't themselves checked against measurements. In 356 oxide cells both constants were a median 2% above those of a method in VASP, whose static constant erred by about 25% against measured oxides. That one was 1.6 to 1.8 times too high for five of nine films with much La or Zr, and only 0.4 to 0.6 of the four highest measured constants, those of Nb₂O₅, SrTa₂O₆, LaLuO₃ and a bismuth borate.", "electronic_dielectric_constant": 4.22, "static_dielectric_constant": 20.7, "mean_born_charges_e": {"Al": 2.87, "Hf": 4.91, "La": 4.34, "O": -2.45}}, "run_times": ["r²SCAN+rVV10 relaxation, perturbation theory with a field and Allen–Feldman sums in our DFT code (98 atoms): 897 s on 16 vCPUs (AMD EPYC)."]}